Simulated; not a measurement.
{"formula": "Li8CeSe6", "space_group": "R-3", "property": "electric field gradients and quadrupole couplings", "method": {"name": "r²SCAN", "program": "dft", "known_error": "In our tests on 74 crystals, 83 quadrupole couplings of various elements lay typically 10% from the measured ones, and within 25% four times in five, though small ones can be far off."}, "notes": ["The gradients are for atoms at rest. Vzz is the tensor's principal value of largest size. A coupling is the size of eQVzz/h, for the isotope's tabulated quadrupole moment Q (Stone, IAEA, INDC(NDS)-0833, 2021). A site's number counts its element's sites in the structure's order.", "Spin–orbit coupling is left out, which can move the gradients at and beside Ce. In our tests it moved some heavy elements' by next to nothing, and Bi's in Bi₂Se₃ by over half.", "The remaining notes are on the crystal's structure and ground state.", "r²SCAN leaves the 4f electron of trivalent Ce at the Fermi level, which can make an insulator a metal. A partly filled 4f shell has several states in r²SCAN, and a calculation can end in one that is up to 0.1 eV per atom above the lowest.", "The gap in r²SCAN is typically 20 to 30% too narrow, by our tests."], "caution": "Some of these results are doubtful; see the notes after them.", "values": {"sites": {"Li1": {"Vzz_1e21_V_per_m2": 0.014, "asymmetry": 0.0, "Vzz_axis": "along c", "isotope": "7Li", "quadrupole_coupling_size_MHz": 0.013, "highest_NQR_line_MHz": 0.007}, "Li2": {"Vzz_1e21_V_per_m2": -0.017, "asymmetry": 0.87, "Vzz_axis": "at right angles to c", "isotope": "7Li", "quadrupole_coupling_size_MHz": 0.016, "highest_NQR_line_MHz": 0.009}, "Ce": {"Vzz_1e21_V_per_m2": -0.44, "asymmetry": 0.0}, "Se": {"Vzz_1e21_V_per_m2": -1.55, "asymmetry": 0.29}}}, "structure": {"cell": {"a": 7.187, "c": 20.203}, "sites": [["Li", "6c", 0, 0, 0.3364], ["Li", "18f", 0.0067, 0.3477, 0.8769], ["Ce", "3a", 0, 0, 0], ["Se", "18f", 0.0045, 0.3277, 0.081]], "relaxed_in": "r²SCAN", "starting_structure": "a calculated one, made by putting other elements into a structure from the Materials Project or the Crystallography Open Database and relaxing it with the learned potential PET-OMat"}, "ground_state": {"method": "r²SCAN", "program": "dft", "energy_above_hull_meV_per_atom": 20, "magnetic_order": "none"}, "notes_on_the_results": {"notes": ["Where the asymmetry is near 1, Vzz's sign and axis say little.", "The remaining notes are on the crystal's structure and ground state.", "Its Ce comes out tetravalent, with no moment, which is doubtful in a compound without N, O, F or Cl: in our tests Ce was trivalent in all 30 such compounds that had a gap and a measured structure, though most of their formulas ask for that. So the real crystal, if it exists, may have moments on Ce, and then a narrower gap or none, whatever the method's usual error."]}, "run_times": {"this_property": ["r²SCAN single point with electric field gradients (15 atoms, 162 k-points): 27 s on 4 vCPUs (Intel Xeon)."]}}